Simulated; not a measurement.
{"material": "amorphous Si₃₆Se₅₅Te₉", "family": "infrared chalcogenide glasses", "design": {"base": "Se", "second": "Te", "second_percent": 9, "third": "Si", "third_percent": 36, "fourth": null, "fourth_percent": 0}, "nominal_atomic_percent": {"Se": 55.0, "Si": 36.0, "Te": 9.0}, "method": "A learned potential (a NEP) cooled 6 melts of about 100 atoms (starting temperature 1200 K) at 0.7 K/ps, under 0.3 GPa, and another, PET-MAD, annealed them. r²SCAN+rVV10 then relaxed each glass's atoms and volume at 0 K. The melts were cooled under a load, which was chosen to bring six trial glasses near their measured densities. So fast a quench leaves more disorder than a real glass has, and the composition may really crystallise or unmix. VASP then calculated the cells in r²SCAN+rVV10 at one k-point, without spin. A cell counts as relaxed if no force is over 0.15 eV/Å. A learned potential proposes how the ions follow a strain or a field, and directions in which it slides are pinned. That can leave one cell's modulus a fifth too high. The moduli are Voigt's averages, an upper bound. Neighbours are counted within 0.4 Å of the sum of their covalent radii but not across four-membered rings, and their means are over the atoms. The mean bond length averages each kind of bond's median. The formation energy is from the elements' crystals and molecules, whose runs had their own cutoff and k-meshes, with no correction. The electrons' responses are plain r²SCAN's. The spectrum is of independent electrons on a finer mesh, with the empty bands raised by HSE06's shift. Tauc's line is fitted where α is 100,000 to 400,000 per cm. The index is at 1550 nm, from that spectrum alone. The index leaves out the defects' absorption, below the Tauc gap or under 0.25 eV in r²SCAN. A nearly gapless cell's index can be a fifth from the others'.", "check_against_measurements": {"summary": "Against measurements on chalcogenide films and glasses, this method's mean error, and its root-mean-square error in a change, were: density 3% low and 4% (32 cases, and 1 with no value); Young's modulus 14% low and 20% (32 cases); index 7% high and 11% (18 cases); dielectric constant κ 4% high and 24% (8 cases, and 2 with no value); Tauc gap 22% low and 29% (27 cases). Over amorphous materials of all sorts, they were 1% high and 2% for 50 bond lengths, and 1% high and 13% for 53 coordination numbers. Between like materials the Tauc gap did no better than predicting no change. There were too few cases to judge dielectric constant κ. No formation energy or thermal conductivity was compared.", "properties": {"density": {"bar": "met", "least_change_taken_as_resolved": "10%"}, "Young's modulus": {"bar": "missed, with an error in a change of 20%, against a bar of 13% and 44% for predicting no change", "least_change_taken_as_resolved": "22%"}, "refractive index": {"bar": "missed, with an error in a change of 11%, against a bar of 3.5% and 22% for predicting no change", "least_change_taken_as_resolved": "13%"}, "mean bond length": {"bar": "missed, with an error in a change of 2.7% among films, against a bar of 2% and 22% for predicting no change", "least_change_taken_as_resolved": "4%"}, "mean coordination number": {"bar": "missed, with an error in a change of 13% (15% among films), against a bar of 10% and 69% for predicting no change", "least_change_taken_as_resolved": "17%"}}, "failed": {"Tauc gap, between like materials": "an error in a change of 29%, against a bar of 9% and 24% for predicting no change"}}, "density_g_per_cm3": {"mean": 3.396, "standard_error": 0.015, "cells": 6}, "youngs_modulus_gpa": null, "refractive_index": {"mean": 2.23, "standard_error": 0.008, "cells": 4}, "static_dielectric_constant": {"mean": 6.459, "standard_error": 0.132, "cells": 3}, "tauc_gap_ev": {"mean": 2.298, "standard_error": 0.068, "cells": 4}, "mean_coordination": {"mean": 2.723, "standard_error": 0.003, "cells": 6}, "mean_bond_length_angstrom": {"mean": 2.328, "standard_error": 0.002, "cells": 6}, "formation_energy_ev_per_atom": {"mean": -0.319, "standard_error": 0.005, "cells": 6}, "reuss_lower_bound_on_youngs_modulus_gpa": null, "neighbours": {"Se": {"Si": {"number": 1.994, "median_distance_angstrom": 2.293}}, "Si": {"Se": {"number": 3.046, "median_distance_angstrom": 2.293}, "Si": {"number": 0.481, "median_distance_angstrom": 2.358}, "Te": {"number": 0.463, "median_distance_angstrom": 2.522}}, "Te": {"Se": {"number": 0.074, "median_distance_angstrom": 2.581}, "Si": {"number": 1.852, "median_distance_angstrom": 2.522}, "Te": {"number": 0.074, "median_distance_angstrom": 2.752}}}, "spectrum": {"note": "Near and below the gap it includes the defect states that so fast a quench leaves. There one cell's transition can dominate, and so coarse a mesh can exaggerate it.", "photon_energy_ev": [1.3, 1.8, 2.3, 2.8, 3.3, 3.8, 4.3, 4.8, 5.3], "epsilon_2": [0.0, 0.058, 0.211, 0.866, 1.918, 3.515, 4.522, 5.398, 6.493]}, "each_cells_hse06_gap_between_levels_at_gamma_ev": [2.335, 1.73, 1.438, 1.696], "hse06_shift_of_the_spectrum_ev": 0.547, "each_cells_refractive_index": [2.23, 2.213, 2.252, 2.224], "notes_on_the_results": {"why_null": "Values of youngs_modulus_gpa and reuss_lower_bound_on_youngs_modulus_gpa that aren't known to be sound are left out.", "remarks": ["Cell 4 gave no response to a field. Its electrons didn't converge along every axis, and its response is left out.", "HSE06's highest filled and lowest empty levels at Γ may be a defect's.", "HSE06's shift is how much further apart it puts the six levels on each side of the gap, on average, than r²SCAN does.", "Tauc's line is fitted to the cells' mean r²SCAN spectrum of independent electrons, raised by HSE06's shift, where α is 100,000 to 400,000 cm⁻¹.", "The cells that have a spectrum have a mean density of 3.407 g/cm³."]}, "run_times": ["melt and quench on a learned NEP in LAMMPS, and an anneal on PET-MAD-S 1.6, 6 runs (100 atoms): 1,172 to 1,219 s each on 4 vCPUs (AMD EPYC).", "r²SCAN+rVV10 relaxation in VASP, 6 runs (100 atoms): 568 to 1,826 s each on 16 vCPUs (AMD EPYC, Intel Xeon).", "r²SCAN response to a field in VASP, 4 runs (100 atoms): 1,859 to 4,955 s each on 16 vCPUs (AMD EPYC, Intel Xeon).", "r²SCAN+rVV10 force constants in VASP, 4 runs (100 atoms): 650 to 988 s each on 16 vCPUs (AMD EPYC, Intel Xeon).", "r²SCAN+rVV10 elastic constants in VASP, 6 runs (100 atoms): 707 to 1,497 s each on 16 vCPUs (AMD EPYC, Intel Xeon).", "HSE06 levels in VASP, 4 runs (100 atoms): 179 to 211 s each on 16 vCPUs (AMD EPYC, Intel Xeon).", "r²SCAN optical spectrum in VASP, 4 runs (100 atoms): 378 to 912 s each on 16 vCPUs (AMD EPYC, Intel Xeon)."]}